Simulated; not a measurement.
{"formula": "Cu2GaAlTe4", "space_group": "I-4", "property": "point defect", "of": {"defect": "Ga on Al's site"}, "method": {"name": "r²SCAN+rVV10 supercell at one k-point, searched from several starting structures in PBEsol, corrected for its size, and set against HSE06's band edges", "program": "VASP 6.6.1, with our DFT code for the band edges and the permittivity, and pydefect 0.10.1 for the correction", "known_error": "This sort of defect wasn't checked systematically, but donors' levels deeper than 0.1 eV were 0.4 eV from measured ones on average, and anion vacancies' 0.6 eV; formation energies were 0.5 eV off for Schottky and Frenkel pairs, nearly all in halides, and a like calculation of neutral oxygen vacancies was 0.8 eV off."}, "notes": ["Charges from +2 to −2 were calculated, in a supercell of 48 atoms whose images lie 11.2 Å apart. There, at one mean-value k-point, away from Γ, VASP relaxed twelve defect structures with PBEsol, and then, with r²SCAN+rVV10, the best at each charge that the defect held. A relaxation stops, often at its first step in the second functional, once it is predicted to gain under 4 meV more in the first or 8 meV in the second, and that gain is counted. One that runs out of steps may have up to 50 meV left. The size correction (after Kumagai and Oba) uses a static permittivity of 11.4 to 12.0 by axis.", "An electron that might trap itself beside it wasn't sought. Only the nearest neighbours are listed, so longer bonds may be left out.", "The remaining notes are on the crystal's structure and ground state.", "r²SCAN+rVV10 puts Cu's and Ag's filled d levels too high, so such a compound's gap is typically 0.6 to 1.1 eV too narrow, and can close.", "With spin–orbit coupling a gap in r²SCAN+rVV10 is usually too narrow, so it needn't be nearer the real one than the gap without."], "structure": {"cell": {"a": 6.009, "c": 11.95}, "sites": [["Cu", "2a", 0, 0, 0], ["Cu", "2c", 0, 0.5, 0.25], ["Ga", "2b", 0, 0, 0.5], ["Al", "2d", 0, 0.5, 0.75], ["Te", "8g", 0.2395, 0.2497, 0.1253]], "relaxed_in": "r²SCAN+rVV10", "starting_structure": "a calculated one from the Open Quantum Materials Database"}, "values": {"host_band_gap_eV": 1.59, "stable_charges": [0], "transition_levels": [], "formation_energy_with_fermi_level_at_valence_band_top_eV": {"0": 0.0, "-2": 4.12}, "formation_energy_with_fermi_level_in_mid_gap_eV": 0.0, "growth_for_these_energies": {"favours_the_defect": "most", "chemical_potentials_from_elements_at_0_K_eV": {"Ga": -0.49, "Al": -0.8}, "in_equilibrium_with": ["solid CuGaTe₂ from the Materials Project"]}}, "ground_state": {"method": "r²SCAN+rVV10", "program": "our DFT code", "energy_above_hull_meV_per_atom": 1, "magnetic_order": "none"}, "notes_on_the_results": {"notes": ["Aligned by the mean electrostatic potential, HSE06's valence-band top lies 0.43 eV below r²SCAN+rVV10's, and its conduction-band bottom 0.18 eV above r²SCAN+rVV10's, whose gap is 0.98 eV with the supercell's settings. These values leave out spin–orbit coupling, which narrows the ground state's gap by 0.16 eV. Unless it is said below, a deep level stays put while those edges move, so its depth changes by that edge's shift.", "The defect is neutral at every Fermi level, with no level in the gap. No negative state was found to be stable in the gap (though the crossing (0/−2) lies only 0.48 eV inside the conduction band).", "At a charge of 0, it has 4 Te at 2.64 Å, where Al had 4 Te at 2.63 Å."]}, "run_times": {"this_property": ["Our DFT code, r²SCAN single point, 2 runs (8 atoms): 13 s (4×4×4 k-mesh) and 22 s (200 k-points) on 4 vCPUs.", "Our DFT code, r²SCAN single point with band energies, 3 runs (8 atoms): from 12 s (5×5×5 k-mesh, bands at 4 k-points) to 27 s (4×4×4 k-mesh, bands at 62 k-points) on 4 vCPUs (AMD EPYC), summing to 55 s.", "Our DFT code, HSE06 single point with band energies (8 atoms, 75 k-points, bands at 4 k-points): 96 s on 16 vCPUs (AMD EPYC).", "Our DFT code, r²SCAN DFPT Γ-point phonons, permittivity and Born charges with their ground state (8 atoms, 5×5×5 k-mesh, 8×8×8 k-mesh for the density and further k-points of its own for the field's response): 89 s on 16 vCPUs (AMD EPYC).", "pydefect, finite-size charge corrections, 12 runs: 2 to 3 s each on 4 vCPUs (Intel Xeon), summing to 25 s.", "Its runs, timed or not, include those on the perfect crystal, and any on an element, but not those behind its hull of competing phases."]}}